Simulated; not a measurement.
{"fragment": "Mo(CH3NCH2)(N(CH3)2)3", "formula": "MoC8H23N4", "face": "tetragonal MoSi₂(110)", "about": "Part of a network of reactions for the thermal atomic layer deposition of MoSi2 on itself. The slab was cut from the crystal at rev-vdW-DF2's lattice (a = 3.215, c = 7.867 Å), and is 6.8 Å thick, with its lowest 50% of atoms held and Mo and Si outermost. In rev-vdW-DF2 its surface energy is 8% above that of the lowest face that was tried, (112), at chemical potentials midway between those of the film's equilibria with its two neighbouring solids. In rev-vdW-DF2's tests of this slab with Cl, CO and an adatom, a finer k-mesh than the energies' moved an energy of adsorption by up to 0.005 eV (0.2%), a wider cell (where the site was the same) by 0.007 eV (0.3%), and more held layers by 0.04 eV (2.1%), where the percentages are of those energies' mean size. The film is taken to be this form of the crystal, though it may grow in another, or be amorphous.", "method": "Plane-wave PAW DFT. rev-vdW-DF2 made the structures and vibrations, from starts that learned potentials proposed, and r²SCAN+rVV10, optB88-vdW and RPBE are single points on those structures. optB88-vdW is close kin to rev-vdW-DF2, so their agreement shows little, and RPBE has no dispersion, so it binds large fragments too weakly. A star marks what is adsorbed. Each fragment is alone in its cell on a clean face, where a film that grows is crowded and rough. Energies are electronic, with no zero-point energy unless they say so. The slab is Mo36Si72, with its lowest 54 atoms held, in a cell of 1.61 nm² by 25 Å, with a dipole correction. Its k-mesh is 2×2 shifted for structures and 3×3 shifted for energies, which are extrapolated from a Gaussian smearing of 0.2 eV. Each energy had a search for lower electronic states. rev-vdW-DF2's also tested for a magnet, and the other methods have spin only where it found one. Free molecules and solids were relaxed in rev-vdW-DF2 too, in cells and meshes of their own, and each method has one cutoff for them and the slab. Atoms count as bonded within 1.22 times the sum of their covalent radii plus 0.1 Å, and hollows of different stacking aren't told apart. Wavenumbers are with the slab held still, so by the reduced mass the stretch of a bond to one of its atoms is too low, by up to about half where that atom is much the lighter.", "search": "The learned potential PET-MAD relaxed 112 starts, which were made by docking it at random sites. It then tried 96 changes to the lowest. Another learned potential relaxed 144 more starts. DFT relaxed 2 of the proposed structures.", "known_errors": ["Against 9 binding energies of H, O and small molecules on Ru, Rh and Ir, derived from measurements, the mean absolute error was 0.33 eV (29% of the mean size) in rev-vdW-DF2, 0.49 (43%) in r²SCAN+rVV10, 0.33 (29%) in optB88-vdW and 0.29 (25%) in RPBE. In rev-vdW-DF2, all of them were too strong. RPBE's error is mostly that of NH₃ and two alkanes, which it binds too weakly or not at all. In rev-vdW-DF2, 7 differences between them of over 0.2 eV (0.61 on average) were 25% off, and 100% had the right sign. So rev-vdW-DF2 missed our pass mark (0.2 eV and 25%, with differences under 50% off and 85% right in sign). Trends between faces are barely tested. No measured case had a halogen, a precursor or a large ligand, or was on Mo or a compound.", "In all 26 whole reactions that were checked against tabulated enthalpies (of metal halides, carbonyls and RuO₄), all four methods put the way from the gaseous precursor to the film too far uphill, by a mean 1.6 to 1.9 eV a molecule (47% to 57% of the mean size). Their spread doesn't show this error, and how it's shared among the steps is unknown.", "A random 75 early fragments were searched again, about three times as hard and from another seed. In rev-vdW-DF2 that found a state over 0.1 eV lower (3% of a mean formation energy) in 6 of them, by at most 0.8 eV. The larger ones among them had had about 50 to 65 starts on PET-MAD, where later ones have 112."], "first_starts_that_became_something_else_on_PET-MAD": {"Mo(CH3NCH2)(N(CH3)2)2* + N(CH3)2*": 18, "Mo(N(CH3)2)3* + CH3NCH2*": 6}, "formation_energy_eV": {"reaction": "Mo(solid) + 8 CH4(g) + 4 NH3(g) → Mo(CH3NCH2)(N(CH3)2)3* + 10.5 H2(g)", "rev-vdW-DF2": 5.26, "r²SCAN+rVV10": 6.23, "optB88-vdW": 4.95, "RPBE": 10.51, "range": "5.56 eV, 83% of their mean size (1.28 eV without RPBE)", "signs": "agree"}, "in_rev-vdW-DF2": {"bonded": "Mo to 2 Mo and 2 Si; C to 1 Mo; H to 1 Mo; N to 1 Mo (×2)", "bonds_to_the_slab_Å": {"Mo1–Si(s)": [2.51, 2.52], "Mo1–Mo(s)": [3.07, 3.08], "C2–Mo(s)": [2.27], "H11–Mo(s)": [2.07], "N23–Mo(s)": [2.22], "N32–Mo(s)": [2.22]}, "own_bonds_Å": {"Mo1–N5": 1.98, "C2–N5": 1.48, "N5–C6": 1.47, "Mo1–N14": 2.05, "C10–N14": 1.45, "N14–C15": 1.47, "Mo1–N23": 2.29, "C19–N23": 1.47, "N23–C24": 1.47, "Mo1–N32": 2.27, "C28–N32": 1.47, "N32–C33": 1.47}, "bader_charge_e": -0.85, "bader_charges_e": {"Mo1": 1.33, "C2": 0.0, "N5": -1.0, "C6": 0.29, "C10": 0.3, "N14": -1.03, "C15": 0.31, "C19": 0.31, "N23": -1.07, "C24": 0.31, "C28": 0.32, "N32": -1.07, "C33": 0.31}, "work_function_eV": {"clean": 4.45, "with_it": 3.54}, "d_band_centre_of_the_bonded_atoms_when_clean_eV": -0.11, "largest_move_of_a_slab_atom_Å": 0.16, "wavenumbers_cm-1": "74 80 89 111 128 142 149 164 170 174 190 216 221 239 247 256 268 271 278 290 300 312 318 325 344 347 365 371 380 384 415 422 436 445 503 511 523 556 601 857 892 902 912 979 995 996 1006 1042 1055 1061 1064 1065 1082 1097 1098 1102 1112 1117 1147 1176 1176 1177 1179 1312 1368 1370 1374 1382 1388 1391 1395 1401 1406 1408 1409 1421 1425 1429 1430 1435 1442 1448 1453 1458 1464 2628 2843 2860 2863 2864 2866 2868 2871 2874 2880 2897 2902 2905 2909 2911 2918 2937 2945 3001 3011 3014 3016 3029", "poses_and_their_eV_above_it_on_the_structures_mesh": [["Mo to 2 Mo and 2 Si; C to 1 Mo; H to 1 Mo; N to 1 Mo (×2)", 0.0], ["Mo to 2 Mo and 2 Si; C to 1 Mo and 1 Si; H to 1 Mo (×2); N to 1 Mo (×2)", 0.29]], "structure_Å": "Mo1 0.00 0.00 2.13; C2 -2.88 1.66 2.15; H3 -3.74 1.13 2.60; H4 -2.90 2.67 2.61; N5 -1.65 0.99 2.61; C6 -1.59 1.03 4.07; H7 -2.38 0.41 4.53; H8 -0.61 0.67 4.46; H9 -1.70 2.07 4.44; C10 2.87 -1.56 2.71; H11 3.29 -1.11 1.77; H12 2.85 -2.67 2.67; H13 3.62 -1.27 3.47; N14 1.57 -0.99 3.00; C15 1.36 -1.13 4.45; H16 1.60 -2.16 4.78; H17 2.00 -0.44 5.02; H18 0.31 -0.96 4.73; C19 -2.49 -1.86 2.92; H20 -2.38 -1.74 4.01; H21 -3.07 -2.79 2.75; H22 -3.07 -1.01 2.53; N23 -1.17 -1.96 2.27; C24 -0.51 -3.10 2.92; H25 -0.50 -2.98 4.02; H26 0.52 -3.23 2.57; H27 -1.07 -4.03 2.71; C28 2.48 1.84 2.94; H29 3.10 1.04 2.51; H30 2.35 1.64 4.03; H31 3.04 2.79 2.84; N32 1.18 1.94 2.27; C33 0.49 3.07 2.94; H34 0.45 2.90 4.03; H35 -0.52 3.20 2.55; H36 1.06 4.01 2.77; Si(s) 1.19 -0.69 0.01; Si(s) -1.13 0.67 -0.02; Mo(s) -1.11 -1.97 0.05; Mo(s) 1.18 1.96 0.05; Mo(s) -3.33 1.94 -0.06; Mo(s) 3.44 -1.96 -0.12"}, "run_times": ["a search for a fragment's poses with the learned potential PET-MAD (144 atoms): 2,098 s on 16 vCPUs (Intel Xeon).", "relaxations with a learned potential, and not DFT (144 atoms): 31 s on one shared H100.", "rev-vdW-DF2 relaxation of a slab, 3 runs (108 to 144 atoms): 53 to 382 s each on 16 vCPUs (AMD EPYC, Intel Xeon).", "rev-vdW-DF2 single point on a slab, with a search for lower electronic states, 3 runs (108 to 144 atoms): 39 to 999 s each on 16 vCPUs (AMD EPYC, Intel Xeon).", "r²SCAN+rVV10 single point on a slab, with a search for lower electronic states, 2 runs (108 to 144 atoms): 362 to 594 s each on 16 vCPUs (Intel Xeon).", "optB88-vdW single point on a slab, with a search for lower electronic states, 2 runs (108 to 144 atoms): 76 to 128 s each on 16 vCPUs (AMD EPYC, Intel Xeon).", "RPBE single point on a slab, with a search for lower electronic states, 2 runs (108 to 144 atoms): 95 to 171 s each on 16 vCPUs (Intel Xeon).", "rev-vdW-DF2 force constants of an adsorbate by finite differences in the DFT code, 6 runs (144 atoms): 904 to 2,805 s each on 16 vCPUs (AMD EPYC, Intel Xeon)."]}